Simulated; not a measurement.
{"formula": "FrKNaSb", "space_group": "P-3m1", "property": "Mössbauer parameters", "of": {"nucleus": "121Sb"}, "method": {"name": "r²SCAN+rVV10", "program": "dft", "known_error": "In our tests its isomer shifts missed 16 measured ones by 0.5 mm/s on average, and its quadrupole couplings missed 83 measured ones of various elements, three of them Sb's, by 10% in the median."}, "notes": ["The parameters are for atoms at rest. Velocities are for the γ ray of 37.13 keV. The coupling is eQVzz, for the ground level's tabulated quadrupole moment Q of −543 mb (Stone, IAEA, INDC(NDS)-0833, 2021).", "The isomer shift is against InSb, from the density at the nucleus by a straight line that is fitted to the measured shifts of 16 sites. In our tests that line put InSb itself at +0.47 mm/s, and not at zero. How well it ranks similar crystals hasn't been tested.", "Spin–orbit coupling is left out, which can move the gradients at and beside Sb. In our tests it moved some heavy elements' by next to nothing, and Bi's in Bi₂Se₃ by over half.", "The remaining notes are on the crystal's structure and ground state.", "Nearly all the compounds of Fr from which the hull is built are copies of like elements' compounds, so a missing competing phase is likelier than usual.", "Without spin–orbit coupling, a narrow gap in r²SCAN+rVV10 of a compound of Sb, Te, Hg or Tl can be too wide as well as too narrow.", "With spin–orbit coupling a gap in r²SCAN+rVV10 is usually too narrow, so it needn't be nearer the real one than the gap without."], "structure": {"cell": {"a": 5.657, "c": 12.15}, "sites": [["Fr", "2d", "1/3", "2/3", 0.0997], ["K", "2d", "1/3", "2/3", 0.4214], ["Na", "2c", 0, 0, 0.2868], ["Sb", "2d", "1/3", "2/3", 0.7216]], "relaxed_in": "r²SCAN+rVV10", "starting_structure": "a guess, made by putting other elements into another crystal's structure, with its cell estimated from like compounds, by learned potentials and a fit to DFT's volumes"}, "values": {"sites": {"Sb": {"isomer_shift_mm_per_s": 0.92, "quadrupole_coupling_mm_per_s": -0.28, "Vzz_1e21_V_per_m2": 0.64, "asymmetry": 0, "Vzz_axis": "along c (towards a neighbouring K)"}}}, "ground_state": {"method": "r²SCAN+rVV10", "program": "dft", "energy_above_hull_meV_per_atom": 10, "magnetic_order": "none"}, "notes_on_the_results": {"notes": ["By Löwdin's projections, Sb's valence shell holds 1.78 s and 4.75 p electrons, of which the p orbital along the axis of Vzz holds 1.60 electrons, and the two across it 1.57 each on average. These counts move charge from anions to cations, so they compare only between sites with like neighbours, and to about 0.03 electron. In our tests an imbalance of under 0.2 electron followed the gradient poorly. In a few test crystals an s electron was worth about −19 mm/s of shift, and a p electron +1."]}, "run_times": {"this_property": ["r²SCAN+rVV10 single point with electric field gradients (8 atoms, 144 k-points): 39 s on 4 vCPUs (Intel Xeon).", "r²SCAN+rVV10 single point (8 atoms, 144 k-points): 50 s on 4 vCPUs (Intel Xeon).", "Together these used 5.9 vCPU-minutes."]}}